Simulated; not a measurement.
{"series": "Quadrupole couplings: perfect cells of amorphous In–Zn oxide (In:Zn = 2:1)", "what_changes": "the cell, or the atom", "about": "These values are gathered from the members' own records, and the series may have further members that aren't given here. A pair of members is compared in the methods that have both. The methods disagree on it if two put it in opposite orders, each by more than any stated margin, and it's otherwise too close to tell if one is within that margin. Signs are counted likewise. A percentage is null where the mean size is within the margin. Agreement between methods doesn't show that they're right.", "quantities": [{"quantity": "the mean size of ¹¹⁵In's C_Q over a cell's atoms, in MHz", "methods_and_checks": ["Plane-wave PAW DFT in VASP 6.6.1, with the potentials In_d, Ga_d_GW, Zn, O and H, at 450 eV, in a periodic amorphous cell of about 72 metal atoms, made self-consistent at the one k-point (¼, ¼, ¼). Each run begins with a rough one in PBEsol, which in a charged cell gives a BRMIX warning, as it starts from neutral atoms. Every run is a single point at a structure that r²SCAN relaxed in our DFT code, in a cell that a learned potential had quenched. r²SCAN and LAK are meta-GGAs, and HSE06 is a screened hybrid. A quadrupole coupling, as NMR sees it, is C_Q = eQV_zz/h, where V_zz is the largest principal value in size of the electric field gradient at the nucleus, with the atoms at rest and no spin. η is that tensor's asymmetry, from 0 to 1, and near 1 the sign of C_Q means little. Q is 2.85783 for ²H, −25.58 for ¹⁷O, 772 for ¹¹⁵In, 107 for ⁷¹Ga and 122 for ⁶⁷Zn, in mb (Pyykkö, Mol. Phys. 116, 1328, 2018), the last good to 8%. The cores are frozen, so their polarisation is left out. Semicore r²SCAN frees the s and p shells under the metals' d shells, with their _sv_GW potentials at 520 eV. In, Ga and Zn count as bonded to O within 2.65, 2.35 and 2.5 Å, and to H within 2.45, 2.2 and 2.25, and H to O within 1.3. Against PySCF's r²SCAN with all electrons in 11 small molecules, the gradients at In, Ga and Zn were on average 10 to 12% too small with the usual potentials, and 2 to 4% with semicore ones, which free the next s and p shells. With either they were about 4% too small at O, and 3% too large at H. In four cells of amorphous InGaZnO₄, semicore potentials raised In's by 10%, Ga's by 9% and Zn's by 4%. No value here is corrected for that. In five defects' cells with the usual potentials, a cutoff of 600 eV or four k-points moved an element's in r²SCAN by under 1% on average. No larger cell was tried, and no second code has repeated a film. Against seven measured couplings of Zn, Ga and O in crystalline oxides and hydroxides, r²SCAN's median miss was 20%, which misses our bar of 15%, LAK's 20% and HSE06's 18%. r²SCAN's were 20 to 26% too small at three Ga, 43% at the one Zn, and up to 17% too large at three O. With semicore potentials, which we tried afterwards, its median miss was 18%. We found none at In or H, or in a film."], "members": [{"member": "cell 1", "r²SCAN": 221.0, "LAK": 219.0, "HSE06": 234.0, "semicore r²SCAN": 240.0}, {"member": "cell 2", "r²SCAN": 189.0, "LAK": 187.0, "HSE06": 199.0, "semicore r²SCAN": 206.0}, {"member": "cell 3", "r²SCAN": 200.0, "LAK": 199.0, "HSE06": 211.0, "semicore r²SCAN": 221.0}, {"member": "cell 4", "r²SCAN": 202.0, "LAK": 200.0, "HSE06": 213.0, "semicore r²SCAN": 221.0}, {"member": "cell 5", "r²SCAN": 187.0, "LAK": 186.0, "HSE06": 198.0, "semicore r²SCAN": 203.0}, {"member": "cell 6", "r²SCAN": 184.0, "LAK": 183.0, "HSE06": 194.0, "semicore r²SCAN": 200.0}, {"member": "cell 7", "r²SCAN": 192.0, "LAK": 190.0, "HSE06": 202.0, "semicore r²SCAN": 209.0}, {"member": "cell 8", "r²SCAN": 197.0, "LAK": 195.0, "HSE06": 207.0, "semicore r²SCAN": 214.0}], "agreement": {"margin": 2.0, "all methods": {"on_each_member's_sign": {"agree": 8, "disagree": 0}, "on_each_pair's_order": {"agree": 26, "disagree": 0, "too_close_to_tell": 2}}, "LAK against r²SCAN": {"on_each_member's_sign": {"agree": 8, "disagree": 0}, "on_each_pair's_order": {"agree": 26, "disagree": 0, "too_close_to_tell": 2}, "mean_difference": -1.62, "mean_absolute_difference_as_percent_of_the_mean_size": 0.8, "mean_absolute_difference_in_changes_between_members_as_percent_of_their_mean_size": 4.0}, "HSE06 against r²SCAN": {"on_each_member's_sign": {"agree": 8, "disagree": 0}, "on_each_pair's_order": {"agree": 26, "disagree": 0, "too_close_to_tell": 2}, "mean_difference": 10.8, "mean_absolute_difference_as_percent_of_the_mean_size": 5.5, "mean_absolute_difference_in_changes_between_members_as_percent_of_their_mean_size": 8.1}, "semicore r²SCAN against r²SCAN": {"on_each_member's_sign": {"agree": 8, "disagree": 0}, "on_each_pair's_order": {"agree": 26, "disagree": 0, "too_close_to_tell": 2}, "mean_difference": 17.8, "mean_absolute_difference_as_percent_of_the_mean_size": 9.0, "mean_absolute_difference_in_changes_between_members_as_percent_of_their_mean_size": 15.1}}}, {"quantity": "the mean size of ⁶⁷Zn's C_Q over a cell's atoms, in MHz", "methods_and_checks": ["Plane-wave PAW DFT in VASP 6.6.1, with the potentials In_d, Ga_d_GW, Zn, O and H, at 450 eV, in a periodic amorphous cell of about 72 metal atoms, made self-consistent at the one k-point (¼, ¼, ¼). Each run begins with a rough one in PBEsol, which in a charged cell gives a BRMIX warning, as it starts from neutral atoms. Every run is a single point at a structure that r²SCAN relaxed in our DFT code, in a cell that a learned potential had quenched. r²SCAN and LAK are meta-GGAs, and HSE06 is a screened hybrid. A quadrupole coupling, as NMR sees it, is C_Q = eQV_zz/h, where V_zz is the largest principal value in size of the electric field gradient at the nucleus, with the atoms at rest and no spin. η is that tensor's asymmetry, from 0 to 1, and near 1 the sign of C_Q means little. Q is 2.85783 for ²H, −25.58 for ¹⁷O, 772 for ¹¹⁵In, 107 for ⁷¹Ga and 122 for ⁶⁷Zn, in mb (Pyykkö, Mol. Phys. 116, 1328, 2018), the last good to 8%. The cores are frozen, so their polarisation is left out. Semicore r²SCAN frees the s and p shells under the metals' d shells, with their _sv_GW potentials at 520 eV. In, Ga and Zn count as bonded to O within 2.65, 2.35 and 2.5 Å, and to H within 2.45, 2.2 and 2.25, and H to O within 1.3. Against PySCF's r²SCAN with all electrons in 11 small molecules, the gradients at In, Ga and Zn were on average 10 to 12% too small with the usual potentials, and 2 to 4% with semicore ones, which free the next s and p shells. With either they were about 4% too small at O, and 3% too large at H. In four cells of amorphous InGaZnO₄, semicore potentials raised In's by 10%, Ga's by 9% and Zn's by 4%. No value here is corrected for that. In five defects' cells with the usual potentials, a cutoff of 600 eV or four k-points moved an element's in r²SCAN by under 1% on average. No larger cell was tried, and no second code has repeated a film. Against seven measured couplings of Zn, Ga and O in crystalline oxides and hydroxides, r²SCAN's median miss was 20%, which misses our bar of 15%, LAK's 20% and HSE06's 18%. r²SCAN's were 20 to 26% too small at three Ga, 43% at the one Zn, and up to 17% too large at three O. With semicore potentials, which we tried afterwards, its median miss was 18%. We found none at In or H, or in a film."], "members": [{"member": "cell 1", "r²SCAN": 20.2, "LAK": 20.6, "HSE06": 20.9, "semicore r²SCAN": 20.8}, {"member": "cell 2", "r²SCAN": 19.6, "LAK": 20.0, "HSE06": 20.1, "semicore r²SCAN": 20.4}, {"member": "cell 3", "r²SCAN": 23.0, "LAK": 23.4, "HSE06": 23.4, "semicore r²SCAN": 23.7}, {"member": "cell 4", "r²SCAN": 19.6, "LAK": 20.0, "HSE06": 20.1, "semicore r²SCAN": 20.2}, {"member": "cell 5", "r²SCAN": 21.7, "LAK": 22.1, "HSE06": 22.1, "semicore r²SCAN": 22.7}, {"member": "cell 6", "r²SCAN": 21.9, "LAK": 22.3, "HSE06": 22.6, "semicore r²SCAN": 22.6}, {"member": "cell 7", "r²SCAN": 19.9, "LAK": 20.3, "HSE06": 20.4, "semicore r²SCAN": 20.5}, {"member": "cell 8", "r²SCAN": 20.0, "LAK": 20.4, "HSE06": 20.6, "semicore r²SCAN": 20.7}], "agreement": {"margin": 0.2, "all methods": {"on_each_member's_sign": {"agree": 8, "disagree": 0}, "on_each_pair's_order": {"agree": 23, "disagree": 0, "too_close_to_tell": 5}}, "LAK against r²SCAN": {"on_each_member's_sign": {"agree": 8, "disagree": 0}, "on_each_pair's_order": {"agree": 24, "disagree": 0, "too_close_to_tell": 4}, "mean_difference": 0.4, "mean_absolute_difference_as_percent_of_the_mean_size": 1.9, "mean_absolute_difference_in_changes_between_members_as_percent_of_their_mean_size": 0.0}, "HSE06 against r²SCAN": {"on_each_member's_sign": {"agree": 8, "disagree": 0}, "on_each_pair's_order": {"agree": 24, "disagree": 0, "too_close_to_tell": 4}, "mean_difference": 0.538, "mean_absolute_difference_as_percent_of_the_mean_size": 2.6, "mean_absolute_difference_in_changes_between_members_as_percent_of_their_mean_size": 9.5}, "semicore r²SCAN against r²SCAN": {"on_each_member's_sign": {"agree": 8, "disagree": 0}, "on_each_pair's_order": {"agree": 23, "disagree": 0, "too_close_to_tell": 5}, "mean_difference": 0.712, "mean_absolute_difference_as_percent_of_the_mean_size": 3.4, "mean_absolute_difference_in_changes_between_members_as_percent_of_their_mean_size": 10.0}}}, {"quantity": "the mean size of ¹⁷O's C_Q over a cell's atoms, in MHz", "methods_and_checks": ["Plane-wave PAW DFT in VASP 6.6.1, with the potentials In_d, Ga_d_GW, Zn, O and H, at 450 eV, in a periodic amorphous cell of about 72 metal atoms, made self-consistent at the one k-point (¼, ¼, ¼). Each run begins with a rough one in PBEsol, which in a charged cell gives a BRMIX warning, as it starts from neutral atoms. Every run is a single point at a structure that r²SCAN relaxed in our DFT code, in a cell that a learned potential had quenched. r²SCAN and LAK are meta-GGAs, and HSE06 is a screened hybrid. A quadrupole coupling, as NMR sees it, is C_Q = eQV_zz/h, where V_zz is the largest principal value in size of the electric field gradient at the nucleus, with the atoms at rest and no spin. η is that tensor's asymmetry, from 0 to 1, and near 1 the sign of C_Q means little. Q is 2.85783 for ²H, −25.58 for ¹⁷O, 772 for ¹¹⁵In, 107 for ⁷¹Ga and 122 for ⁶⁷Zn, in mb (Pyykkö, Mol. Phys. 116, 1328, 2018), the last good to 8%. The cores are frozen, so their polarisation is left out. Semicore r²SCAN frees the s and p shells under the metals' d shells, with their _sv_GW potentials at 520 eV. In, Ga and Zn count as bonded to O within 2.65, 2.35 and 2.5 Å, and to H within 2.45, 2.2 and 2.25, and H to O within 1.3. Against PySCF's r²SCAN with all electrons in 11 small molecules, the gradients at In, Ga and Zn were on average 10 to 12% too small with the usual potentials, and 2 to 4% with semicore ones, which free the next s and p shells. With either they were about 4% too small at O, and 3% too large at H. In four cells of amorphous InGaZnO₄, semicore potentials raised In's by 10%, Ga's by 9% and Zn's by 4%. No value here is corrected for that. In five defects' cells with the usual potentials, a cutoff of 600 eV or four k-points moved an element's in r²SCAN by under 1% on average. No larger cell was tried, and no second code has repeated a film. Against seven measured couplings of Zn, Ga and O in crystalline oxides and hydroxides, r²SCAN's median miss was 20%, which misses our bar of 15%, LAK's 20% and HSE06's 18%. r²SCAN's were 20 to 26% too small at three Ga, 43% at the one Zn, and up to 17% too large at three O. With semicore potentials, which we tried afterwards, its median miss was 18%. We found none at In or H, or in a film."], "members": [{"member": "cell 1", "r²SCAN": 2.73, "LAK": 2.55, "HSE06": 2.88, "semicore r²SCAN": 2.72}, {"member": "cell 2", "r²SCAN": 2.65, "LAK": 2.49, "HSE06": 2.79, "semicore r²SCAN": 2.64}, {"member": "cell 3", "r²SCAN": 2.62, "LAK": 2.44, "HSE06": 2.78, "semicore r²SCAN": 2.61}, {"member": "cell 4", "r²SCAN": 2.76, "LAK": 2.59, "HSE06": 2.91, "semicore r²SCAN": 2.76}, {"member": "cell 5", "r²SCAN": 2.75, "LAK": 2.58, "HSE06": 2.9, "semicore r²SCAN": 2.74}, {"member": "cell 6", "r²SCAN": 2.95, "LAK": 2.75, "HSE06": 3.11, "semicore r²SCAN": 2.94}, {"member": "cell 7", "r²SCAN": 2.75, "LAK": 2.57, "HSE06": 2.91, "semicore r²SCAN": 2.74}, {"member": "cell 8", "r²SCAN": 2.83, "LAK": 2.63, "HSE06": 3.0, "semicore r²SCAN": 2.82}], "agreement": {"margin": 0.02, "all methods": {"on_each_member's_sign": {"agree": 8, "disagree": 0}, "on_each_pair's_order": {"agree": 22, "disagree": 0, "too_close_to_tell": 6}}, "LAK against r²SCAN": {"on_each_member's_sign": {"agree": 8, "disagree": 0}, "on_each_pair's_order": {"agree": 23, "disagree": 0, "too_close_to_tell": 5}, "mean_difference": -0.18, "mean_absolute_difference_as_percent_of_the_mean_size": 6.5, "mean_absolute_difference_in_changes_between_members_as_percent_of_their_mean_size": 13.9}, "HSE06 against r²SCAN": {"on_each_member's_sign": {"agree": 8, "disagree": 0}, "on_each_pair's_order": {"agree": 22, "disagree": 0, "too_close_to_tell": 6}, "mean_difference": 0.155, "mean_absolute_difference_as_percent_of_the_mean_size": 5.6, "mean_absolute_difference_in_changes_between_members_as_percent_of_their_mean_size": 9.1}, "semicore r²SCAN against r²SCAN": {"on_each_member's_sign": {"agree": 8, "disagree": 0}, "on_each_pair's_order": {"agree": 23, "disagree": 0, "too_close_to_tell": 5}, "mean_difference": -0.00875, "mean_absolute_difference_as_percent_of_the_mean_size": 0.3, "mean_absolute_difference_in_changes_between_members_as_percent_of_their_mean_size": 2.1}}}]}